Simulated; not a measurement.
{"formula": "Ce6O5N", "space_group": "C2/m", "property": "relaxed structure and formation energy", "method": {"name": "r²SCAN", "program": "dft", "known_error": "On oxides and halides in our tests, it missed measured formation enthalpies by 0.07 eV per atom and volumes by 1% on average. Its competing phases and elements may have used any of our builds. Put on one zero, their energies agreed within 0.13 meV per atom in nine of ten, but about one magnetic run in fifty ended in another state."}, "notes": ["A learned potential took the relaxation's first steps, and DFT finished it. No distortion of lower symmetry was looked for, except any that an order of spins or orbitals brings, so the crystal may be unstable against one.", "The hull is built from a list of measured and predicted phases of these elements, in the same method. Most of those were relaxed by a learned potential and then loosely by DFT, which in a few left the potential's cell as it was.", "The states at the Fermi level are averaged over about 0.1 eV.", "A label such as Ce1 counts that element's sites, in the structure's order.", "The formation energy is relative to fcc Ce, O₂ molecules and N₂ molecules.", "Our list of phases has no other structure of this formula, so none was compared.", "r²SCAN leaves the 4f electron of trivalent Ce at the Fermi level, which can make an insulator a metal. A partly filled 4f shell has several states in r²SCAN, and a calculation can end in one that is up to 0.1 eV per atom above the lowest.", "Without a U, r²SCAN can turn an insulating oxide or halide with moments into a metal.", "r²SCAN can give a metal moments that are too large, or that the real one lacks, and can choose the wrong order.", "The moment on Ce is the spin alone, without the orbital moment, which opposes the spin and is usually larger."], "values": {"formation_energy_eV_per_atom": -2.879, "energy_above_hull_meV_per_atom": 0, "cohesive_energy_eV_per_atom": 6.45, "band_gap_eV": 0.0, "states_at_fermi_level_per_eV_per_atom": 0.48, "unenhanced_sommerfeld_coefficient_mJ_per_K2_per_mol_of_atoms": 1.12, "density_g_per_cm3": 8.13, "volume_Å3_per_atom": 15.9, "magnetic_order": "antiferromagnetic", "kind_of_order_is_decided_in_this_method": true, "net_moment_μB_per_formula_unit": 0.0, "dimensions_of_bonding": 3, "is_polar": false, "nearest_neighbours_Å": {"Ce–N": 2.49, "Ce–O": 2.5}, "neighbours": {"Ce1": "1 N at 2.49 Å and 5 O (2 at 2.50, 2 at 2.51 and 1 at 2.54 Å) [CeNO₅ octahedron]", "Ce2": "1 N at 2.50 Å and 5 O (3 at 2.51, 1 at 2.52 and 1 at 2.55 Å) [CeNO₅ octahedron]", "O1": "6 Ce (4 at 2.51 and 2 at 2.54 Å)", "O2": "6 Ce (2 at 2.50, 2 at 2.51 and 2 at 2.55 Å)", "O3": "6 Ce (4 at 2.51 and 2 at 2.52 Å)", "N": "6 Ce (2 at 2.49 and 4 at 2.50 Å)"}, "shortest_distances_of_other_pairs_Å": {"Ce–Ce": 3.53}, "lowest_mixture_of_other_formulas": [{"formula": "Ce5O4N", "space_group": "I4/m", "share_of_atoms": 0.556, "formation_energy_eV_per_atom": -2.835, "structure_is_from": "Alexandria"}, {"formula": "Ce8O7N", "space_group": "Fm-3m", "share_of_atoms": 0.444, "formation_energy_eV_per_atom": -2.929, "structure_is_by_analogy": true}], "energy_above_that_mixture_meV_per_atom": -2}, "structure": {"cell": {"a": 6.162, "b": 10.674, "c": 6.156, "beta": 109.51}, "sites": [["Ce", "4i", 0.2514, 0, 0.7474], ["Ce", "8j", 0.2485, 0.3345, 0.7491], ["O", "2a", 0, 0, 0], ["O", "4g", 0, 0.3361, 0], ["O", "4h", 0, 0.1671, 0.5], ["N", "2d", 0, 0.5, 0.5]], "relaxed_in": "r²SCAN", "before_relaxation": {"source": "a calculated one from the Alexandria database", "space_group": "C2/m", "cell": {"a": 6.112, "b": 10.588, "c": 6.111, "beta": 109.47}, "sites": [["Ce", "4i", 0.2512, 0, 0.7478], ["Ce", "8j", 0.2488, 0.3343, 0.7493], ["O", "2a", 0, 0, 0], ["O", "4g", 0, 0.3357, 0], ["O", "4h", 0, 0.167, 0.5], ["N", "2d", 0, 0.5, 0.5]]}}, "notes_on_the_results": {"notes": ["Through its 5 O and 1 N, each Ce shares edges with 12 Ce, and corners with 6 Ce (Ce–N/O–Ce 179 to 180°).", "The relaxed crystal is itself among the listed phases, one from Alexandria."]}, "run_times": {"relaxation_and_ground_state": ["The learned potential PET-MAD, first guess at the structure, which DFT may not use (12 atoms): 13 s on 4 vCPUs (AMD EPYC).", "r²SCAN single point (12 atoms, 60 k-points, spin-polarised): 4.0 min on 4 vCPUs (Intel Xeon).", "r²SCAN relaxation, 4 runs (spin-polarised): from 44 s (12 atoms, 6×6×6 k-mesh, 5 steps) to 95 s (24 atoms, 256 k-points, 4 steps) on 16 vCPUs, summing to 4.9 min.", "r²SCAN single point (12 atoms, 192 k-points, light settings): 16 s on 4 vCPUs (Intel Xeon).", "r²SCAN single point, 30 runs (spin-polarised): from 16 s (24 atoms, 96 k-points, light settings) to 2.0 min (12 atoms, 8×8×8 k-mesh) on 16 vCPUs (Intel Xeon), summing to 16 min.", "r²SCAN single point with band energies (12 atoms, 8×8×8 k-mesh, bands at 320 k-points, spin-polarised): 1.9 min on 16 vCPUs (Intel Xeon).", "Together these used 6.4 vCPU-hours."]}}